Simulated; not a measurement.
{"formula": "Ca4As2S", "space_group": "I-42d", "property": "phonon spectrum", "method": {"name": "harmonic phonons by finite displacements in r²SCAN", "program": "The DFT code for the forces and phonopy 4.13 for the interpolation, with our own scripts for the force constants and sums", "known_error": "In our tests of r²SCAN on insulators without moments, the highest optical frequency at Γ, without any longitudinal shift, was typically 1.3% from the measured one (91 crystals) and the entropy at 298 K 1.2% (62), with nine in ten within about 6 and 4%, but one soft polar mode was 30% too low."}, "notes": ["The force constants are from frozen waves at 4 distinct wavevectors, on a superlattice that is at least 15 Å across.", "The LO–TO splitting is from Born charges and ε∞ found by perturbation theory with r²SCAN.", "The optical frequencies at Γ are without the shift of the longitudinal modes.", "The sums over the modes are given whether or not the crystal survives to each temperature, and leave out anharmonicity and thermal expansion.", "An instability between the calculated wavevectors could be missed, as could a weak one to a uniform strain.", "The Debye temperature is that of a Debye spectrum with the same mean frequency, and can lie far from the usual one, which rests on the sound waves.", "The dispersion's lines are in the reciprocal axes of the conventional cell, and run from Γ up to the wave that doubles the primitive cell. A point with * is interpolated, which is least sure for the lowest branches, and can make a real mode imaginary. At ζ = 0 the longitudinal modes have their shift for that direction.", "Wavevectors q are in the reciprocal axes of the conventional cell.", "The remaining notes are on the crystal's structure and ground state.", "The gap in r²SCAN is typically 20 to 30% too narrow, by our tests."], "values": {"has_imaginary_modes": false, "highest_frequency_cm-1": 279, "optical_frequencies_at_gamma_cm-1": [84, 85, 85, 93, 94, 101, 101, 107, 109, 120, 120, 134, 141, 142, 143, 143, 165, 177, 180, 180, 181, 191, 191, 196, 200, 200, 203, 203, 208, 210, 210, 211, 216, 216, 231, 232, 243, 243, 255], "highest_longitudinal_frequency_at_gamma_cm-1": 279, "frequencies_at_zone_boundary_cm-1": {"q = (1/2, 1/2, 0)": [62, 62, 81, 81, 98, 98, 103, 103, 111, 111, 122, 122, 124, 124, 129, 129, 139, 139, 146, 146, 161, 161, 175, 175, 182, 182, 194, 194, 198, 198, 202, 202, 217, 217, 226, 226, 230, 230, 242, 242, 267, 267], "q = (1/2, 0, 1/2)": [64, 67, 70, 86, 90, 102, 104, 107, 109, 114, 119, 124, 125, 130, 132, 139, 144, 145, 147, 155, 157, 158, 161, 165, 168, 175, 193, 196, 201, 203, 208, 208, 215, 215, 223, 227, 228, 230, 242, 245, 260, 275], "q = (0, 0, 1)": [66, 66, 85, 85, 89, 89, 96, 96, 102, 102, 111, 111, 124, 124, 133, 133, 137, 137, 168, 168, 183, 183, 185, 185, 188, 188, 190, 190, 197, 197, 200, 200, 206, 206, 209, 209, 232, 232, 244, 244, 252, 252]}, "dispersion_cm-1": {"(ζ, 0, 0)": {"ζ = 0": [0, 0, 0, 84, 85, 85, 93, 94, 101, 102, 107, 109, 120, 130, 134, 141, 142, 143, 145, 165, 177, 180, 181, 182, 191, 196, 196, 200, 203, 203, 204, 208, 210, 211, 215, 216, 231, 232, 240, 243, 255, 279], "ζ = 1/2*": [46, 50, 77, 82, 86, 92, 99, 105, 109, 110, 116, 118, 119, 121, 127, 136, 140, 142, 147, 153, 161, 167, 184, 189, 190, 193, 194, 195, 200, 201, 202, 207, 212, 213, 218, 221, 225, 231, 235, 240, 258, 275], "ζ = 1": [66, 66, 85, 85, 89, 89, 96, 96, 102, 102, 111, 111, 124, 124, 133, 133, 137, 137, 168, 168, 183, 183, 185, 185, 188, 188, 190, 190, 197, 197, 200, 200, 206, 206, 209, 209, 232, 232, 244, 244, 252, 252]}, "(ζ, ζ, 0)": {"ζ = 0": [0, 0, 0, 84, 85, 85, 93, 94, 101, 102, 107, 109, 120, 130, 134, 141, 142, 143, 145, 165, 177, 180, 181, 182, 191, 196, 196, 200, 203, 203, 204, 208, 210, 211, 215, 216, 231, 232, 240, 243, 255, 279], "ζ = 1/4*": [35, 44, 66, 78, 87, 92, 96, 105, 106, 107, 109, 115, 120, 125, 129, 133, 144, 147, 147, 154, 165, 169, 180, 186, 187, 189, 194, 195, 198, 202, 202, 209, 215, 216, 219, 223, 225, 230, 241, 245, 258, 276], "ζ = 1/2": [62, 62, 81, 81, 98, 98, 103, 103, 111, 111, 122, 122, 124, 124, 129, 129, 139, 139, 146, 146, 161, 161, 175, 175, 182, 182, 194, 194, 198, 198, 202, 202, 217, 217, 226, 226, 230, 230, 242, 242, 267, 267]}, "(0, 0, ζ)": {"ζ = 0": [0, 0, 0, 85, 85, 92, 93, 94, 101, 101, 109, 120, 120, 121, 134, 141, 142, 143, 143, 177, 180, 180, 181, 181, 191, 191, 199, 200, 200, 203, 208, 210, 210, 211, 216, 216, 231, 232, 243, 243, 255, 264], "ζ = 1/2*": [52, 52, 74, 84, 90, 90, 91, 102, 113, 113, 121, 122, 122, 129, 133, 133, 140, 147, 152, 156, 156, 159, 169, 176, 193, 193, 195, 199, 204, 204, 204, 207, 207, 212, 217, 218, 218, 229, 250, 250, 256, 263], "ζ = 1": [66, 66, 85, 85, 89, 89, 96, 96, 102, 102, 111, 111, 124, 124, 133, 133, 137, 137, 168, 168, 183, 183, 185, 185, 188, 188, 190, 190, 197, 197, 200, 200, 206, 206, 209, 209, 232, 232, 244, 244, 252, 252]}}, "density_of_states": {"bin_width_cm-1": 20, "percent_of_modes": [0, 0, 2, 5, 9, 12, 12, 9, 9, 11, 14, 8, 6, 3]}, "mean_frequency_cm-1": 162, "mean_frequency_by_element_cm-1": {"Ca": 170, "As": 140, "S": 173}, "debye_temperature_of_the_mean_frequency_K": 311, "widest_gap_cm-1": 0, "zero_point_energy_meV_per_atom": 30.1, "vibrational_free_energy_meV_per_atom": {"50 K": 30, "100 K": 26, "200 K": 7, "298 K": -22, "600 K": -157, "1000 K": -394}, "vibrational_entropy_J_per_K_mol_atoms": {"50 K": 2.9, "100 K": 10.9, "200 K": 24.4, "298 K": 33.6, "600 K": 50.5, "1000 K": 63.1}, "isochoric_heat_capacity_J_per_K_mol_atoms": {"50 K": 6.9, "100 K": 16.1, "200 K": 22.1, "298 K": 23.6, "600 K": 24.6, "1000 K": 24.8}, "isochoric_specific_heat_at_298_K_J_per_g_K": 0.482, "mean_on_site_force_constant_N_per_m": {"Ca": 76, "As": 99, "S": 63}, "rms_displacement_along_one_axis_at_298_K_Å": {"Ca": 0.105, "As": 0.093, "S": 0.117}, "rms_displacement_along_one_axis_at_0_K_Å": {"Ca": 0.054, "As": 0.043, "S": 0.06}, "rms_displacement_by_axis_at_298_K_Å": {"Ca": {"c": 0.107, "perpendicular to c": 0.104}, "As": {"c": 0.092, "perpendicular to c": 0.094}, "S": {"c": 0.148, "perpendicular to c": 0.098}}}, "structure": {"cell": {"a": 8.803, "c": 8.877}, "sites": [["Ca", "16e", 0.0694, 0.1849, 0.3102], ["As", "8d", 0.3679, 0.25, 0.125], ["S", "4a", 0, 0, 0]], "relaxed_in": "r²SCAN", "starting_structure": "a calculated one from the Alexandria database"}, "ground_state": {"method": "r²SCAN", "program": "dft", "energy_above_hull_meV_per_atom": 17, "magnetic_order": "none"}, "notes_on_the_results": {"notes": ["The zone's boundary is listed only where a wave doubles the cell. The softest mode there has 50% of its kinetic energy on Ca, 37% on As and 13% on S, and moves the atoms mostly along c.", "The spectrum has no gap wider than 6 cm⁻¹."]}, "run_times": {"this_property": ["r²SCAN single point (14 atoms, 4×4×4 k-mesh): 22 s on 4 vCPUs (AMD EPYC).", "r²SCAN single point, 52 runs: from 9 s (14 atoms, 4×4×4 k-mesh) to 37 s (28 atoms, 32 k-points) on 16 vCPUs, summing to 16 min.", "r²SCAN DFPT permittivity and Born charges with their ground state (14 atoms, 45 k-points, further k-points of its own for the field's response): 19 s on 16 vCPUs (AMD EPYC).", "phonopy, phonon spectrum and thermal properties from given force constants (14 atoms): 2 s on 4 vCPUs (AMD EPYC).", "phonopy, phonon density of states from given force constants (14 atoms): 2 s on 4 vCPUs (AMD EPYC).", "phonopy, phonon dispersion from given force constants (14 atoms): 1 s on 4 vCPUs (AMD EPYC).", "Together these used 4.4 vCPU-hours."]}}